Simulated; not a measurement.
{"formula": "InGa3N4", "space_group": "P-43m", "property": "point defect", "of": {"defect": "Ce on In's site"}, "method": {"name": "HSE06 supercell at one k-point, with the atoms held where r²SCAN left them after a search in PBEsol, and corrected for its size", "program": "VASP 6.6.1, with our DFT code for the band gap and the permittivities, and pydefect 0.10.1 for the correction", "known_error": "Levels of a 4f shell weren't checked against measurement, but in r²SCAN Eu's lay 1.1 and 2.9 eV nearer the valence band, in two crystals, than an empirical model of spectra puts them."}, "notes": ["Charges from +1 to −1 were calculated, in a supercell of 72 atoms whose images lie 10.3 Å apart. There, at one mean-value k-point, away from Γ, VASP relaxed eleven defect structures with PBEsol, and then, with r²SCAN, the best at each charge that the defect held. A relaxation stops, often at its first step in the second functional, once it is predicted to gain under 4 meV more in the first or 8 meV in the second, and that gain is counted. One that runs out of steps may have up to 50 meV left. The size correction (after Kumagai and Oba) uses a static permittivity of 11.0.", "Only the nearest neighbours are listed, so longer bonds may be left out.", "The remaining notes are on the crystal's structure and ground state.", "The gap in r²SCAN is typically 20 to 30% too narrow, by our tests."], "caution": "Some of these results are doubtful; see the notes after them.", "values": {"host_band_gap_eV": 2.14, "stable_charges": [1, 0], "further_charges_may_be_stable": true, "transition_levels": [{"charges": "+1/0", "above_valence_band_eV": null, "below_conduction_band_eV": null}]}, "structure": {"cell": {"a": 4.623}, "sites": [["In", "1a", 0, 0, 0], ["Ga", "3c", 0, 0.5, 0.5], ["N", "4e", 0.2645, 0.2645, 0.2645]], "relaxed_in": "r²SCAN", "starting_structure": "a calculated one from the Alexandria database"}, "ground_state": {"method": "r²SCAN", "program": "our DFT code", "energy_above_hull_meV_per_atom": 55, "magnetic_order": "none"}, "notes_on_the_results": {"notes": ["VASP then ran HSE06 on two of the defect's structures and on the perfect cell, with the atoms held. Those are the states that were stable in r²SCAN or might become so, with any other spin that lay lowest in PBEsol but that neither of the two could hold, and the hybrid hasn't tested any other charge. The valence-band top is the perfect cell's highest level, moved by r²SCAN's step from its k-point to the true top, and the gap of 2.1 eV is HSE06's by our DFT code.", "As the Fermi level rises through the gap, the defect's charge goes from +1 to 0. (+1/0) isn't settled: at a charge of 0, the study in r²SCAN, with self-interaction taken out, traps its electron, and the hybrid binds it less than that study does, and by under 0.6 eV if at all, on a structure from that study. It isn't known whether the defect can turn negative.", "Counting from the valence-band top, the study from r²SCAN's energies, in the same gap, has (+1/0) at 1.54 eV. That study's energy at a charge of 0 isn't plain r²SCAN's, whose self-interaction tends to spread a carrier. The trapped electron's energy is taken from its orbital, as calculated in the same structure without that carrier.", "At a charge of +1, it has 4 N at 2.19 Å, where In had 4 N at 2.12 Å.", "With self-interaction taken out, the study in r²SCAN traps an electron 0.61 eV from the conduction-band bottom, at a charge of 0. Methods can differ by half an eV or more on such a carrier, even on one structure.", "Where Ce has a partly filled d or f shell, its levels are less sure, since its structures and spins come from semilocal functionals, and a hybrid too can misplace such a shell. Spin–orbit coupling is left out, though it is strong in the f shell of Ce. At a charge of −1 the extra electrons spread widely from each of the search's usual starting structures that settled in PBEsol, whose conduction band lies too low. So four distorted starting structures were relaxed again at a k-point where that band lies 0.93 eV higher. None gave a settled structure with those electrons localised in the gap. A DX centre isn't ruled out.", "These further numbers aren't settled. A state at a charge of 0 isn't counted, since a carrier is bound less than in r²SCAN with its self-interaction taken out. If it is counted, then by HSE06's own states, at +1 and 0, (+1/0) lies 0.23 eV below the conduction-band bottom.", "No starting structure put a second electron into the first one's distortion, so a state with two may lie lower than any here, which would deepen its level or add one."]}, "run_times": {"this_property": ["Our DFT code, r²SCAN single point (8 atoms, 5×5×5 k-mesh): 5 s on 4 vCPUs (Intel Xeon Platinum 8375C).", "Our DFT code, HSE06 single point (8 atoms, 128 k-points): 11 s on 16 vCPUs (AMD EPYC).", "Our DFT code, r²SCAN single point with band energies (8 atoms, 256 k-points, bands at 4 k-points): 3 s on 4 vCPUs (Intel Xeon 6975P-C).", "Our DFT code, r²SCAN DFPT Γ-point phonons, permittivity and Born charges with their ground state (8 atoms, 256 k-points, further k-points of its own for the field's response): 55 s on 4 vCPUs (Intel Xeon 6975P-C).", "pydefect, finite-size charge corrections, 18 runs: 2 to 3 s each on 4 vCPUs (AMD EPYC), summing to 39 s.", "Its runs, timed or not, include those on the perfect crystal, and the semilocal search for the defect's structures."]}}